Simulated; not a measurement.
{"material": "Pt(001) on SrF₂(111) (fluorite structure)", "family": "metal films on oxides and halides", "design": {"metal": "Pt(001)", "substrate": "SrF2(111)"}, "interface": "Pt(001) on SrF₂(111) (fluorite structure)", "metal_structure": "fcc", "model": "A clean film on a clean face, at 0 K. It is strained to a common cell with at least six of its atoms to a layer, and never to a smaller one or a multiple of that, even where the two lattices match, so it usually meets the face at many different sites. The work of adhesion is the work to part them, or twice the metal's surface energy if that is less. The contact angle follows from it by the Young–Dupré equation.", "method": "r²SCAN+rVV10 with PAW at 450 eV, in the DFT code. The learned potential PET-MAD searched for the face's reconstruction and the film's placing, and DFT relaxed the lowest that it found, with the ceramic's lower half held and the film's outer layers rigid. There is no dipole correction. Each material's crystal and surface energy, and an insulator's band edges, were calculated once beforehand, and aren't among this design's timed runs.", "check_against_measurements": {"summary": "The work of adhesion was compared with published wetting, mostly read at second hand (Harding 1970, Ogino 1973, Li 1992, Gladkikh 2015, and others). Nearly all is of liquid drops, whose works were divided by 0.78, the median ratio of the liquids' measured tensions to the calculated surface energies. On 46 pairs, changes were 0.73 J/m² off, against 0.84 for predicting none, but changes of substrate alone were no better than predicting none, and Fe, Co and Ni on silica came out about 1 J/m² too low. So the least change is supported only for a change of metal. A single contact angle, fitted to all pairs, does better, at 0.60. Pairs that reacted in the laboratory were left out, though some are allowed here, such as Ti on MgO. The angle was not scored, and the height and the barrier are unchecked. Three pairs that were found later, on Y₂O₃ and BaTiO₃, were missed by 0.4 to 0.6 J/m², and leave those figures nearly as they are. Only 16 of the listed crystals were compared, so the rest are unchecked, as are films of Sb, Bi and compounds.", "properties": {"work of adhesion": {"bar": "missed, with an error in a change of 0.73 J/m² where at most 0.45 was allowed, and 73% of signs right where 80% were needed", "least_change_taken_as_resolved": "0.8 J/m²"}}, "failed": {"a work of adhesion's change between two substrates": "an error in a change of 0.68 J/m², against a bar of 0.45 and 0.60 for predicting no change"}}, "work_of_adhesion_J_per_m2": 0.58, "work_to_part_J_per_m2": 0.58, "work_to_part_before_sides_relax_J_per_m2": 0.63, "work_to_part_by_PET_MAD_J_per_m2": 0.2, "contact_angle_degrees": 140, "metal_surface_energy_J_per_m2": 2.5, "ceramic_surface_energy_mean_of_both_faces_J_per_m2": 0.53, "first_layer_above_highest_ceramic_atom_angstrom": 2.35, "first_layer_to_nearest_ceramic_atom": {"Pt–F": {"least_angstrom": 2.33, "mean_angstrom": 2.92}, "Pt–Sr": {"least_angstrom": 3.35, "mean_angstrom": 3.62}}, "area_angstrom2": 115.1, "film_principal_strains": [0.0171, -0.0213], "angle_as_laid_between_film_shortest_in_plane_bond_and_face_shortest_repeat_degrees": 0.0, "k_mesh": [3, 2, 1], "electron_barrier_with_HSE06_edges_eV": 4.53, "ceramic_HSE06_gap_on_its_mesh_eV": 9.11, "barrier_range_over_the_middle_atoms_eV": 0.14, "barrier_definition": "The bulk's HSE06 conduction edge, lined up on the electrostatic potential at the slab's middle atoms, less the slab's r²SCAN+rVV10 Fermi level. The range is the span of those atoms' line-ups. That span is between single sites of a thin, relaxed slab, and isn't the mean's error. In 101 test designs the innermost atoms alone moved the mean by at most about 0.25 eV.", "bulk_HSE06_and_r2SCAN_edges_seconds_on_16_CPUs": 8, "structure_relaxed_by_PET_MAD": {"cell_angstrom": [[8.151, 0.0, 0.0], [0.0, 14.117, 0.0], [0.0, 0.0, 27.685]], "elements": ["F", "F", "F", "F", "F", "F", "F", "F", "Sr", "Sr", "Sr", "Sr", "Sr", "Sr", "Sr", "Sr", "F", "F", "F", "F", "F", "F", "F", "F", "F", "F", "F", "F", "F", "F", "F", "F", "Sr", "Sr", "Sr", "Sr", "Sr", "Sr", "Sr", "Sr", "F", "F", "F", "F", "F", "F", "F", "F", "F", "F", "F", "F", "F", "F", "F", "F", "Sr", "Sr", "Sr", "Sr", "Sr", "Sr", "Sr", "Sr", "F", "F", "F", "F", "F", "F", "F", "F", "Pt", "Pt", "Pt", "Pt", "Pt", "Pt", "Pt", "Pt", "Pt", "Pt", "Pt", "Pt", "Pt", "Pt", "Pt", "Pt", "Pt", "Pt", "Pt", "Pt", "Pt", "Pt", "Pt", "Pt", "Pt", "Pt", "Pt", "Pt", "Pt", "Pt", "Pt", "Pt", "Pt", "Pt", "Pt", "Pt", "Pt", "Pt", "Pt", "Pt", "Pt", "Pt", "Pt", "Pt", "Pt", "Pt", "Pt", "Pt", "Pt", "Pt", "Pt", "Pt", "Pt", "Pt", "Pt", "Pt", "Pt", "Pt", "Pt", "Pt"], "positions_angstrom": [[4.082, 9.411, 5.5], [6.12, 12.94, 5.5], [4.082, 2.352, 5.5], [6.12, 5.882, 5.5], [0.007, 9.411, 5.5], [2.044, 12.94, 5.5], [0.007, 2.352, 5.5], [2.044, 5.882, 5.5], [2.042, 8.235, 6.324], [4.08, 11.764, 6.324], [2.042, 1.176, 6.324], [4.08, 4.706, 6.324], [6.117, 8.235, 6.324], [0.004, 11.764, 6.324], [6.117, 1.176, 6.324], [0.004, 4.706, 6.324], [0.005, 7.059, 7.172], [2.043, 10.589, 7.172], [0.005, 0.001, 7.172], [2.043, 3.53, 7.172], [4.081, 7.059, 7.172], [6.118, 10.589, 7.172], [4.081, 0.001, 7.172], [6.118, 3.53, 7.172], [2.039, 8.234, 8.812], [4.077, 11.764, 8.812], [2.039, 1.176, 8.812], [4.077, 4.705, 8.812], [6.114, 8.234, 8.812], [0.002, 11.764, 8.812], [6.114, 1.176, 8.812], [0.002, 4.705, 8.812], [0.0, 7.059, 9.662], [2.038, 10.588, 9.662], [0.0, 0.0, 9.662], [2.038, 3.529, 9.662], [4.075, 7.059, 9.662], [6.113, 10.588, 9.662], [4.075, 0.0, 9.662], [6.113, 3.529, 9.662], [4.076, 9.398, 10.514], [6.112, 12.952, 10.519], [4.076, 2.338, 10.525], [6.112, 5.873, 10.518], [0.001, 9.426, 10.515], [2.04, 12.952, 10.519], [0.001, 2.369, 10.52], [2.041, 5.874, 10.519], [0.0, 7.06, 12.14], [2.088, 10.615, 12.157], [-0.0, 14.156, 12.155], [2.08, 3.508, 12.177], [4.077, 7.02, 12.17], [6.065, 10.614, 12.157], [4.077, 14.119, 12.198], [6.072, 3.507, 12.178], [4.076, 9.387, 13.014], [6.132, 12.934, 13.007], [4.074, 2.333, 13.032], [6.119, 5.893, 13.022], [8.15, 9.413, 13.004], [2.018, 12.935, 13.009], [8.151, 2.393, 13.004], [2.032, 5.894, 13.023], [2.029, 8.244, 13.748], [4.077, 11.812, 13.948], [1.985, 1.167, 13.881], [4.075, 4.661, 13.926], [6.123, 8.244, 13.751], [-0.0, 11.766, 13.701], [6.163, 1.168, 13.884], [0.001, 4.715, 13.701], [12.201, 23.715, 16.382], [12.202, 20.935, 16.322], [12.205, 18.06, 16.204], [12.205, 15.279, 16.327], [12.197, 26.626, 16.203], [9.486, 23.753, 16.335], [9.483, 20.893, 16.343], [9.483, 18.095, 16.294], [9.495, 15.276, 16.189], [9.479, 26.557, 16.33], [14.916, 23.754, 16.334], [14.921, 20.89, 16.343], [14.923, 18.093, 16.296], [14.914, 15.272, 16.186], [14.919, 26.556, 16.333], [13.552, 25.165, 18.25], [13.565, 22.312, 18.263], [13.55, 19.482, 18.24], [13.56, 16.692, 18.217], [13.554, 13.848, 18.224], [10.848, 25.166, 18.25], [10.836, 22.312, 18.264], [10.851, 19.482, 18.24], [10.843, 16.693, 18.216], [10.848, 13.845, 18.222], [8.124, 25.147, 18.254], [8.125, 22.321, 18.256], [8.126, 19.478, 18.249], [8.126, 16.633, 18.2], [8.125, 13.905, 18.207], [12.203, 23.731, 20.222], [12.203, 20.908, 20.222], [12.203, 18.084, 20.222], [12.203, 15.261, 20.222], [12.203, 26.555, 20.222], [9.486, 23.731, 20.222], [9.486, 20.908, 20.222], [9.486, 18.084, 20.222], [9.486, 15.261, 20.222], [9.486, 26.555, 20.222], [14.92, 23.731, 20.222], [14.92, 20.908, 20.222], [14.92, 18.084, 20.222], [14.92, 15.261, 20.222], [14.92, 26.555, 20.222], [13.562, 25.143, 22.185], [13.562, 22.32, 22.185], [13.562, 19.496, 22.185], [13.562, 16.673, 22.185], [13.562, 13.849, 22.185], [10.845, 25.143, 22.185], [10.845, 22.32, 22.185], [10.845, 19.496, 22.185], [10.845, 16.673, 22.185], [10.845, 13.849, 22.185], [8.128, 25.143, 22.185], [8.128, 22.32, 22.185], [8.128, 19.496, 22.185], [8.128, 16.673, 22.185], [8.128, 13.849, 22.185]]}, "structure_relaxed_by_DFT": {"cell_angstrom": [[8.151, 0.0, 0.0], [0.0, 14.117, 0.0], [0.0, 0.0, 27.685]], "elements": ["F", "F", "F", "F", "F", "F", "F", "F", "Sr", "Sr", "Sr", "Sr", "Sr", "Sr", "Sr", "Sr", "F", "F", "F", "F", "F", "F", "F", "F", "F", "F", "F", "F", "F", "F", "F", "F", "Sr", "Sr", "Sr", "Sr", "Sr", "Sr", "Sr", "Sr", "F", "F", "F", "F", "F", "F", "F", "F", "F", "F", "F", "F", "F", "F", "F", "F", "Sr", "Sr", "Sr", "Sr", "Sr", "Sr", "Sr", "Sr", "F", "F", "F", "F", "F", "F", "F", "F", "Pt", "Pt", "Pt", "Pt", "Pt", "Pt", "Pt", "Pt", "Pt", "Pt", "Pt", "Pt", "Pt", "Pt", "Pt", "Pt", "Pt", "Pt", "Pt", "Pt", "Pt", "Pt", "Pt", "Pt", "Pt", "Pt", "Pt", "Pt", "Pt", "Pt", "Pt", "Pt", "Pt", "Pt", "Pt", "Pt", "Pt", "Pt", "Pt", "Pt", "Pt", "Pt", "Pt", "Pt", "Pt", "Pt", "Pt", "Pt", "Pt", "Pt", "Pt", "Pt", "Pt", "Pt", "Pt", "Pt", "Pt", "Pt", "Pt", "Pt"], "positions_angstrom": [[4.082, 9.411, 5.5], [6.12, 12.94, 5.5], [4.082, 2.352, 5.5], [6.12, 5.882, 5.5], [0.007, 9.411, 5.5], [2.044, 12.94, 5.5], [0.007, 2.352, 5.5], [2.044, 5.882, 5.5], [2.042, 8.235, 6.324], [4.08, 11.764, 6.324], [2.042, 1.176, 6.324], [4.08, 4.706, 6.324], [6.117, 8.235, 6.324], [0.004, 11.764, 6.324], [6.117, 1.176, 6.324], [0.004, 4.706, 6.324], [0.005, 7.059, 7.172], [2.043, 10.589, 7.172], [0.005, 0.001, 7.172], [2.043, 3.53, 7.172], [4.081, 7.059, 7.172], [6.118, 10.589, 7.172], [4.081, 0.001, 7.172], [6.118, 3.53, 7.172], [2.039, 8.234, 8.812], [4.077, 11.764, 8.812], [2.039, 1.176, 8.812], [4.077, 4.705, 8.812], [6.114, 8.234, 8.812], [0.002, 11.764, 8.812], [6.114, 1.176, 8.812], [0.002, 4.705, 8.812], [0.0, 7.059, 9.662], [2.038, 10.588, 9.662], [0.0, 0.0, 9.662], [2.038, 3.529, 9.662], [4.075, 7.059, 9.662], [6.113, 10.588, 9.662], [4.075, 0.0, 9.662], [6.113, 3.529, 9.662], [4.075, 9.395, 10.516], [6.112, 12.951, 10.516], [4.075, 2.336, 10.523], [6.112, 5.87, 10.516], [-0.0, 9.426, 10.513], [2.038, 12.952, 10.515], [-0.0, 2.367, 10.514], [2.039, 5.872, 10.515], [-0.002, 7.05, 12.13], [2.093, 10.618, 12.153], [-0.005, 14.156, 12.146], [2.081, 3.505, 12.166], [4.076, 7.01, 12.168], [6.054, 10.617, 12.155], [4.075, 14.118, 12.188], [6.066, 3.503, 12.169], [4.073, 9.38, 13.014], [6.131, 12.938, 12.994], [4.072, 2.327, 13.017], [6.124, 5.885, 13.009], [8.149, 9.415, 12.986], [2.013, 12.941, 12.993], [8.149, 2.389, 12.983], [2.025, 5.886, 13.008], [2.014, 8.236, 13.688], [4.068, 11.838, 13.925], [1.975, 1.177, 13.844], [4.072, 4.645, 13.908], [6.133, 8.236, 13.695], [-0.002, 11.775, 13.65], [6.171, 1.173, 13.853], [0.001, 4.694, 13.666], [12.2, 23.704, 16.357], [12.198, 20.934, 16.324], [12.195, 18.027, 16.188], [12.2, 15.26, 16.32], [12.205, 26.609, 16.165], [9.484, 23.744, 16.308], [9.481, 20.884, 16.313], [9.478, 18.081, 16.286], [9.482, 15.241, 16.179], [9.485, 26.543, 16.309], [14.916, 23.747, 16.306], [14.914, 20.884, 16.314], [14.914, 18.088, 16.288], [14.917, 15.258, 16.172], [14.923, 26.548, 16.312], [13.55, 25.167, 18.208], [13.566, 22.314, 18.23], [13.548, 19.472, 18.206], [13.559, 16.674, 18.195], [13.558, 13.842, 18.196], [10.851, 25.166, 18.209], [10.831, 22.313, 18.23], [10.847, 19.471, 18.205], [10.838, 16.675, 18.193], [10.843, 13.841, 18.198], [8.125, 25.144, 18.225], [8.123, 22.32, 18.215], [8.123, 19.48, 18.22], [8.122, 16.639, 18.183], [8.126, 13.896, 18.181], [12.199, 23.732, 20.142], [12.199, 20.909, 20.142], [12.199, 18.085, 20.142], [12.199, 15.262, 20.142], [12.199, 26.555, 20.142], [9.482, 23.732, 20.142], [9.482, 20.909, 20.142], [9.482, 18.085, 20.142], [9.482, 15.262, 20.142], [9.482, 26.555, 20.142], [14.916, 23.732, 20.142], [14.916, 20.909, 20.142], [14.916, 18.085, 20.142], [14.916, 15.262, 20.142], [14.916, 26.555, 20.142], [13.557, 25.144, 22.105], [13.557, 22.32, 22.105], [13.557, 19.497, 22.105], [13.557, 16.674, 22.105], [13.557, 13.85, 22.105], [10.84, 25.144, 22.105], [10.84, 22.32, 22.105], [10.84, 19.497, 22.105], [10.84, 16.674, 22.105], [10.84, 13.85, 22.105], [8.124, 25.144, 22.105], [8.124, 22.32, 22.105], [8.124, 19.497, 22.105], [8.124, 16.674, 22.105], [8.124, 13.85, 22.105]]}, "run_times": ["search of a film's placings with PET-MAD (132 atoms): 44 s on 16 vCPUs (Intel Xeon).", "r²SCAN+rVV10 relaxation of a slab, 5 runs (60 to 132 atoms): 59 to 236 s each on 16 vCPUs (AMD EPYC, Intel Xeon).", "r²SCAN+rVV10 levels of a slab (132 atoms): 141 s on 16 vCPUs (Intel Xeon)."]}